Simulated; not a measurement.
{"formula": "La2ScIn2", "space_group": "P4/mbm", "property": "magnetic ordering temperature, exchange couplings and magnons", "method": {"name": "r²SCAN linear response, with a classical Monte Carlo", "program": "The DFT code and UppASD 6.0.2"}, "notes": ["The spins are turned slightly, with all the electrons free to relax, and the energy is mapped on E = −Σ J e·e over pairs of unit vectors, so a positive J favours parallel spins.", "The response is on a k-mesh of 162 points, with 212 empty bands and a smearing of 0.1 eV.", "The Curie–Weiss temperature is much rougher than an ordering temperature, and can have the wrong sign where couplings compete.", "A coupling's neighbours are the number of such pairs that an atom of its first site has, on average.", "The remaining notes are on the crystal's structure and ground state.", "r²SCAN can give a metal moments that are too large, or that the real one lacks, and can choose the wrong order."], "caution": "Some of these results are doubtful; see the notes after them.", "structure": {"cell": {"a": 8.066, "c": 4.802}, "sites": [["La", "4g", 0.1672, 0.6672, 0], ["Sc", "2b", 0, 0, 0.5], ["In", "4h", 0.3672, 0.8672, 0.5]], "relaxed_in": "r²SCAN", "starting_structure": "a calculated one from the Alexandria database"}, "values": {"neel_temperature_K": 27, "mean_field_temperature_K": 42, "curie_weiss_temperature_K": 26, "model_keeps_the_order": true, "magnon_bandwidth_meV": 54, "mean_spins_with_what_they_induce_μB": {"Sc": 0.69}, "chief_couplings": [{"pair": "Sc–Sc", "distance_Å": 4.8, "neighbours": 2, "spins": "parallel", "J_meV": 3.09}, {"pair": "Sc–Sc", "distance_Å": 5.7, "neighbours": 2, "spins": "opposed", "J_meV": -0.3}, {"pair": "Sc–Sc", "distance_Å": 5.7, "neighbours": 2, "spins": "parallel", "J_meV": 0.04}, {"pair": "Sc–Sc", "distance_Å": 7.46, "neighbours": 4, "spins": "parallel", "J_meV": 0.42}, {"pair": "Sc–Sc", "distance_Å": 7.46, "neighbours": 4, "spins": "opposed", "J_meV": 0.19}, {"pair": "Sc–Sc", "distance_Å": 8.07, "neighbours": 4, "spins": "opposed", "J_meV": -0.48}, {"pair": "Sc–Sc", "distance_Å": 9.39, "neighbours": 8, "spins": "opposed", "J_meV": -0.23}, {"pair": "Sc–Sc", "distance_Å": 9.6, "neighbours": 2, "spins": "parallel", "J_meV": 1.01}]}, "ground_state": {"method": "r²SCAN", "program": "dft", "energy_above_hull_meV_per_atom": 56, "magnetic_order": "antiferromagnetic", "kind_of_order_is_decided_in_this_method": false}, "notes_on_the_results": {"notes": ["No d or f shell in it has a moment of over 0.25 μB, so the model takes the atoms with the largest moments for its spins. Such moments needn't act as rigid spins, so its temperatures may be far off.", "In this calculation it is a metal.", "All of one atom's couplings add up to: Sc +12.6 meV. In such a sum each counts as positive where it favours this order. The model fades them out between 7 and 14 Å, and each sum is of the faded ones, though the chief couplings are given whole. Pairs that the crystal's symmetry relates have different couplings in this order, which no Heisenberg model on a rigid lattice would give. The couplings are therefore averaged for all but the magnons, and then add up to: Sc +10.9 meV. In the model, parallel spins lie 2.1 meV per spin above this order, with the structure held.", "In the model this order is stable against every small turn, so no spiral, canting or other order lies lower.", "Moments this small change their size as they turn, which the model leaves out, so the temperatures may be wrong by a factor of two or more.", "The magnons are from linear spin-wave theory without anisotropy, and long waves travel at 14 km/s in the fastest direction and 7.1 in the slowest. But the long waves depend too much on distant couplings for that to be given as a value. The higher magnons would be broadened by the electrons' spin flips. The model holds these small moments at a fixed size, so its magnons may be far off.", "The remaining notes are on the crystal's structure and ground state.", "The magnetic order is undecided, since the lowest states are too close to rank with confidence."]}, "run_times": {"this_property": ["r²SCAN single point (20 atoms, 24 k-points, spin-polarised, light settings): 52 s on 4 vCPUs (Intel Xeon).", "r²SCAN single point with exchange couplings (20 atoms, 162 k-points, spin-polarised): 84 min on 32 vCPUs (Intel Xeon).", "UppASD, classical Heisenberg Monte Carlo temperature scan with the model's ground state and spin waves (4 spins and 160 couplings per cell, supercells of some thousands of spins): 17 s on 16 vCPUs (AMD EPYC).", "Together these used 45 vCPU-hours."]}}